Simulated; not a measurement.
{"formula": "TlSrPuBr6", "space_group": "P-31c", "property": "magnetic ground state among collinear orders", "method": {"name": "r²SCAN+U (U = 1 eV on Pu)", "program": "dft", "known_error": "Our tests don't give its error for the magnetic order of a compound of Np or Pu, and it can choose the wrong order, or give one to a crystal that really has none."}, "notes": ["The moments are spins alone, and a site's is that within a sphere whose radius is about 0.4 of its atom's shortest bond.", "The values with spin–orbit coupling rest on a further run, with no atom moved and the spins started along c. All the others leave it out. A small change in an actinide's spin doesn't show that the coupling matters little.", "The moments on plutonium are the spins alone, without the orbital moment, which opposes the spin and is usually as large or larger. The real moments on plutonium, and their order, may be quite different, or they may vanish. With five 5f electrons plutonium's real moment is about 1 μB at most, and with six it is zero, so a larger spin here doesn't mean a larger real moment.", "With spin–orbit coupling a gap in r²SCAN+U is usually too narrow, so it needn't be nearer the real one than the gap without."], "caution": "Some of these results are doubtful; see the notes after them.", "structure": {"cell": {"a": 7.758, "c": 13.765}, "sites": [["Tl", "2b", 0, 0, 0], ["Sr", "2c", "1/3", "2/3", 0.25], ["Pu", "2d", "2/3", "1/3", 0.25], ["Br", "12i", 0.0157, 0.371, 0.6308]], "relaxed_in": "r²SCAN+U (U = 1 eV on Pu)", "starting_structure": "a calculated one from the Alexandria database"}, "values": {"magnetic_order": "ferromagnetic", "kind_of_order_is_decided_in_this_method": false, "net_moment_μB_per_formula_unit": 5.0, "magnetisation_T": 0.16, "site_moments_μB": {"Pu": 4.81}, "with_spin_orbit": {"sizes_of_spin_moments_μB": {"Pu": 4.65}, "net_spin_moment_μB_per_formula_unit": 4.86}, "without_it_on_the_same_k_points": {"sizes_of_spin_moments_μB": {"Pu": 4.81}, "net_spin_moment_μB_per_formula_unit": 5.0}, "list_of_orders": [{"order": "parallel spins", "energy_meV_per_magnetic_atom": 0}, {"order": "spins opposed in none of the Pu–Pu pairs at 7.75 Å and half at 8.20 Å", "energy_meV_per_magnetic_atom": 0.0}, {"order": "spins opposed in half of the Pu–Pu pairs at 7.75 Å and all at 8.20 Å", "energy_meV_per_magnetic_atom": 0.0}, {"order": "spins opposed in none of the Pu–Pu pairs at 7.75 Å and all at 8.20 Å", "energy_meV_per_magnetic_atom": 0.0}, {"order": "spins opposed in all of the Pu–Pu pairs at 7.75 Å and none at 8.20 Å", "energy_meV_per_magnetic_atom": 0.1}]}, "ground_state": {"method": "r²SCAN+U", "program": "dft", "energy_above_hull_meV_per_atom": 29}, "notes_on_the_results": {"notes": ["By their coarse meshes of k-points, the list's energies can be several meV off.", "The magnetic order is undecided, since the lowest states are too close to rank with confidence. One of them has opposed spins and no net moment, and the values are for another. The spins lie 7.7 Å or more apart and hardly couple, so they would be paramagnetic at all but the lowest temperatures.", "This is the lowest state found from nine collinear starts. The list's distances and energies, per Pu, are from rougher runs with fewer k-points, on the structure relaxed from parallel spins. The list leaves out further states, from 0.0 up.", "An order of the f orbitals strains the crystal by up to 0.3% and shifts atoms by up to 0.02 Å, which is averaged out in the structure that is given.", "The electrons with a U may settle in several states, and this is the lowest that a search found in this cell. The orbitals with a U have less symmetry than the starting structure, and the atoms were free to follow. A run that starts from free atoms' orbitals, with high parallel spins, ends instead in a metal. That lies 56 meV per atom above the lowest state that a search of the orbitals finds, with both on a starting guess that a learned potential had relaxed and DFT hadn't."]}}